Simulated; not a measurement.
{"formula": "Pd4Au3Zn", "space_group": "I4/mmm", "property": "Bader charges", "method": {"name": "r²SCAN, with Bader's analysis of the density", "program": "our DFT code", "known_error": "In our tests on over 100 crystals, our DFT code's and VASP's mean charges of an element differed by 0.01 e in the median, and by about 0.3 e at most, in perchlorates, where our DFT code's match a calculation with all the electrons."}, "notes": ["Sites are numbered by element in the order of the structure's list, and are given only where an element's atoms differ by 0.05 e or more.", "A Bader charge is not an oxidation state: in a salt it's usually smaller, and in an alloy it also counts how the atoms share the space.", "Our own script averages the atoms' charges, and gives any maximum of the density on a bond between two like atoms of a non-metal or metalloid to those atoms.", "Electrons between the atoms, as in an electride, count as an atom's unless the density has a maximum there.", "The values leave out spin–orbit coupling."], "structure": {"cell": {"a": 4.096, "c": 14.978}, "sites": [["Pd", "8g", 0, 0.5, 0.1198], ["Au", "2a", 0, 0, 0], ["Au", "4e", 0, 0, 0.2499], ["Zn", "2b", 0, 0, 0.5]], "relaxed_in": "r²SCAN", "starting_structure": "a calculated one from the Alexandria database"}, "values": {"mean_charges_e": {"Pd": -0.04, "Au": -0.16, "Zn": 0.62}, "charges_of_unlike_sites_e": {"Au1": -0.27, "Au2": -0.1}, "mean_basin_volumes_Å3": {"Pd": 15.5, "Au": 17.5, "Zn": 11.3}}, "ground_state": {"method": "r²SCAN", "program": "our DFT code", "energy_above_hull_meV_per_atom": 24, "magnetic_order": "none"}, "run_times": {"this_property": ["Our DFT code, r²SCAN single point with Bader charges (8 atoms, 800 k-points): 26 s on 4 vCPUs (AMD EPYC)."]}}